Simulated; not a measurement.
{"formula": "GaP", "space_group": "F-43m", "property": "a dopant's or impurity's charge states, levels and formation energy", "of": {"defect": "N on P's site"}, "series": ["Guests on P's site in GaP (F-43m)", "N on P's site in different crystals"], "results": {"r²SCAN": {"method": {"name": "r²SCAN supercell at one k-point, searched from several starting structures in PBEsol, corrected for its size, and set against HSE06's band edges, with the energies of the states that are stable or nearly so from a larger supercell of 128 atoms", "program": "VASP 6.6.1 for the supercells and the alignment of the band edges, and our DFT code for the host's permittivities, gap in HSE06 and competing phases, with our own scripts for the search, the relaxations and the size correction", "known_error": "As it's run here, against 16 measured levels of s and p elements on a site (12 in Si or Ge), this method was 0.09 eV off on average, or 7% of the gap (34% at worst), where guessing mid-gap is 31% off. That passed our mark. It gave no value for 2 more. The tests of the method as it's run here weren't blind: the calculation, and our rules for which values count, were refined after results on those cases had been seen, though nothing was fitted to them. Formation energies were checked only for 8 interstitial 3d metals in Si, and were 0.43 eV (16%) from measured ones on average, and mostly too low.", "formation_energies": "They are VASP's, all raised by 0.10 eV, which is our DFT code's difference from it on single points at a charge of 0, each with its own elements. That is because VASP's PAW files here are lighter."}, "values": {"host_band_gap_in_HSE06_eV": 2.26, "stable_charges": [0], "further_charges_may_be_stable": true, "transition_levels": [], "formation_energy_with_fermi_level_at_valence_band_top_eV": {"0": 1.41, "-2": 6.26}, "formation_energy_with_fermi_level_in_mid_gap_eV": 1.41, "growth_for_these_energies": {"favours_the_defect": "most", "chemical_potentials_from_elements_at_0_K_eV": {"N": -1.3, "P": -1.05}, "in_equilibrium_with": ["solid GaN from the Materials Project"]}}, "bader_charges": {"method": "Bader's partition of r²SCAN's density in our DFT code, on VASP's structures and spins, in units of e. They are usually much smaller than formal charges.", "by_the_cell's_charge": {"0": {"guest": -1.5, "atom_that_it_replaces": -0.92, "nearest_neighbours": [{"element": "Ga", "count": 4, "mean_charge": 1.09, "in_the_perfect_crystal": 0.92}]}}}, "second_code": {"method": "Our DFT code repeated the stable states in r²SCAN as single points on VASP's structures and spins, with its own PAW files and its own energies of the elements. It then searched each for a lower electronic state, with the spin free and the atoms held. The structures, the band edges, any change in a larger supercell and any hydrogen-like estimate are taken from the first calculation, so those aren't checked.", "formation_energy_from_the_elements_in_mid_gap": {"VASP_eV": 1.06, "dft_eV": 1.16, "difference_as_percent": 9.8}, "search_by_charge": {"0": "It found no state more than 0.05 eV lower."}}}, "HSE06": {"method": {"name": "HSE06 supercell at one k-point, with the atoms relaxed from where r²SCAN left them after a search in PBEsol, and corrected for its size, with r²SCAN's changes of energy in a larger supercell of 128 atoms", "program": "Our DFT code, after the semilocal runs in VASP 6.6.1, with our own scripts for the search, the relaxations and the size correction", "known_error": "As it's run here, against 18 measured levels of s and p elements on a site (13 in Si or Ge), this method was 0.08 eV off on average, or 9% of the gap (36% at worst), and mostly too high, where guessing mid-gap is 32% off. That passed our mark. The tests of the method as it's run here weren't blind: the calculation, and our rules for which values count, were refined after results on those cases had been seen, though nothing was fitted to them."}, "values": {"host_band_gap_eV": 2.26, "stable_charges": [0, -1], "transition_levels": [{"charges": "0/-1", "above_valence_band_eV": 2.15, "below_conduction_band_eV": 0.11}]}}, "DD-RSH-CAM": {"method": {"name": "DD-RSH-CAM supercell at one k-point, with the atoms relaxed from where r²SCAN left them after a search in PBEsol, and corrected for its size, with r²SCAN's changes of energy in a larger supercell of 128 atoms", "program": "Our DFT code, after the semilocal runs in VASP 6.6.1, with our own scripts for the search, the relaxations and the size correction", "known_error": "As it's run here, against 16 measured levels of s and p elements on a site (13 in Si or Ge), this method was 0.10 eV off on average, or 10% of the gap (42% at worst), and mostly too high, where guessing mid-gap is 31% off. That passed our mark. It gave no value for 2 more. The tests of the method as it's run here weren't blind: the calculation, and our rules for which values count, were refined after results on those cases had been seen, though nothing was fitted to them."}, "values": {"host_band_gap_eV": 2.31, "stable_charges": [0, -1], "transition_levels": [{"charges": "0/-1", "above_valence_band_eV": 2.16, "below_conduction_band_eV": 0.16}], "capture_of_a_carrier": {"charge_before": -1, "captures": "hole", "zero_phonon_line_eV": 2.16, "relaxation_energy_eV": 0.1, "mean_phonon_energy_meV": null, "huang_rhys_factor": null, "classical_barrier_to_nonradiative_capture_eV": null, "emission_peak_if_radiative_eV": 2.05, "emission_width_at_300_K_eV": 0.17}}}}, "agreement": "The functionals r²SCAN, HSE06 and DD-RSH-CAM disagree on whether this defect can turn negative (an acceptor level): in r²SCAN it is stable at a charge of 0; in HSE06 and DD-RSH-CAM at 0 and −1. A level counts here however deep it is, and needn't dope the crystal. In r²SCAN a state at a disputed charge isn't counted, so that difference may not be real. Further charges may be stable in r²SCAN. The one level that can be compared is (0/−1): HSE06 and DD-RSH-CAM put it 95% and 94% of the way up their gaps, and differ by 1% of the gap. These results aren't independent: the hybrids start from r²SCAN's structures and spins, or from each other's, and try no other charge, and r²SCAN takes HSE06's band edges.", "formation_energy_from_the_elements_in_mid_gap": {"about": "The guest comes from its element at 0 K, and any atom that it replaces returns to its own, so no compound limits their chemical potentials. The Fermi level is in the middle of HSE06's gap, and each method has its own lowest charge there. The elements have r²SCAN's structures and magnetic orders in each method, but for weak moments and moves worth under 0.05 eV, and any change that r²SCAN found in a larger supercell is added in each. Unless it's noted otherwise, the r²SCAN and rev-vdW-DF2 values are VASP's, shifted by our DFT code's difference from it on single points in r²SCAN. The HSE06 value comes from the same code and supercells as its levels, with no dispersion forces. The rev-vdW-DF2 value comes from single points in VASP on r²SCAN's structures and spins, at each charge within 0.5 eV of the lowest in r²SCAN. HSE06's and rev-vdW-DF2's formation energies haven't been checked against measurements.", "r²SCAN": {"program": "VASP, shifted towards our DFT code", "charge": 0, "energy_eV": 1.16}, "HSE06": {"program": "our DFT code", "charge": 0, "energy_eV": 1.3, "by_charge_with_fermi_level_at_valence_band_top_eV": {"0": 1.3, "−1": 3.44}}, "rev-vdW-DF2": {"program": "VASP, shifted towards our DFT code", "charge": 0, "energy_eV": 0.81}, "agreement": {"on_the_sign": "they agree", "spread_eV": 0.49, "spread_as_percent_of_the_mean_size": 45}}, "explaining_quantities": {"about": "These are for the first supercell, and the charges that came out stable, except those whose energy is only an estimate. Each functional relaxes from the last one's structure, and stops once it's predicted to gain under 8 meV more (16 in r²SCAN, after its first step), so distances may be a few hundredths of an Å off its own minimum, or still the last one's. One k-point can split bonds that should be equal, by as much as 6% for a soft centre in a narrow gap, and so a splitting of that size doesn't show a real distortion. A guest's move off its site may be false too. Orbitals are Kohn–Sham ones at the supercell's one k-point, which misses the band edges, and count from that functional's own valence-band top with no correction for the cell's charge, so they aren't transition levels. The nearest atoms needn't all be bonded.", "host_band_edges_on_r²SCAN's_structure_with_the_mean_potentials_aligned": {"r²SCAN": {"valence_band_top_eV": 0.0, "conduction_band_bottom_eV": 1.85}, "HSE06": {"valence_band_top_eV": -0.25, "conduction_band_bottom_eV": 2.01}}, "host_static_permittivity_in_r²SCAN_principal_values": [11.4, 11.4, 11.4], "r²SCAN": {"moments_and_shares": "within VASP's atomic spheres", "nearest_atoms_of_the_replaced_atom_Å": {"Ga": [2.36, 2.36, 2.36, 2.36]}, "by_charge": {"0": {"nearest_atoms_Å": {"Ga": [2.08, 2.08, 2.08, 2.08]}, "guest_off_its_site_Å": 0.0, "largest_move_of_a_host_atom_Å": 0.28, "the_cell's_moment_μB": 0, "highest_filled_orbital": {"eV": -0.12, "percent_on_the_guest": 2}, "lowest_empty_orbital": {"eV": 1.68, "percent_on_the_guest": 14}}}}, "HSE06": {"moments_and_shares": "Hirshfeld's and Voronoi's, in our DFT code", "nearest_atoms_of_the_replaced_atom_Å": {"Ga": [2.36, 2.36, 2.36, 2.36]}, "by_charge": {"0": {"nearest_atoms_Å": {"Ga": [2.08, 2.08, 2.08, 2.08]}, "guest_off_its_site_Å": 0.0, "largest_move_of_a_host_atom_Å": 0.28, "the_cell's_moment_μB": 0, "highest_filled_orbital": {"eV": -0.18, "percent_on_the_guest": 1}, "lowest_empty_orbital": {"eV": 2.17, "percent_on_the_guest": 11}}, "-1": {"nearest_atoms_Å": {"Ga": [2.04, 2.04, 2.06, 2.06]}, "guest_off_its_site_Å": 0.02, "largest_move_of_a_host_atom_Å": 0.31, "the_cell's_moment_μB": 1, "moment_on_the_guest_μB": 0.11, "highest_filled_orbital": {"eV": 1.77, "percent_on_the_guest": 11}, "lowest_empty_orbital": {"eV": 2.35, "percent_on_the_guest": 11}}}}, "DD-RSH-CAM": {"moments_and_shares": "Hirshfeld's and Voronoi's, in our DFT code", "nearest_atoms_of_the_replaced_atom_Å": {"Ga": [2.36, 2.36, 2.36, 2.36]}, "by_charge": {"0": {"nearest_atoms_Å": {"Ga": [2.07, 2.07, 2.07, 2.07]}, "guest_off_its_site_Å": 0.0, "largest_move_of_a_host_atom_Å": 0.29, "the_cell's_moment_μB": 0, "highest_filled_orbital": {"eV": -0.17, "percent_on_the_guest": 1}, "lowest_empty_orbital": {"eV": 2.25, "percent_on_the_guest": 11}}, "-1": {"nearest_atoms_Å": {"Ga": [2.03, 2.03, 2.05, 2.05]}, "guest_off_its_site_Å": 0.02, "largest_move_of_a_host_atom_Å": 0.33, "the_cell's_moment_μB": 1, "moment_on_the_guest_μB": 0.11, "highest_filled_orbital": {"eV": 1.72, "percent_on_the_guest": 10}, "lowest_empty_orbital": {"eV": 2.42, "percent_on_the_guest": 10}}}}}, "structure": {"host": {"relaxed_in": "r²SCAN", "relaxed_by": "our DFT code", "cell": {"a": 5.452}, "sites": [["Ga", "4a", 0, 0, 0], ["P", "4c", 0.25, 0.25, 0.25]], "starting_structure": "a measured one from the Crystallography Open Database"}, "defect_in_r²SCAN": {"supercell_vectors_Å": [[-8.178, 0.0, 8.178], [0.0, 8.178, 8.178], [-8.178, 8.178, 0.0]], "the_16_nearest_atoms_from_the_guest_by_charge_Å": {"0": [["Ga", 1.2, -1.2, 1.2], ["Ga", -1.2, -1.2, -1.2], ["Ga", -1.2, 1.2, 1.2], ["Ga", 1.2, 1.2, -1.2], ["P", 2.68, -2.69, -0.01], ["P", 2.68, -0.01, -2.68], ["P", 0.01, -2.69, -2.68], ["P", 0.0, 2.69, -2.68], ["P", -2.69, 0.0, 2.69], ["P", -0.01, -2.69, 2.69], ["P", -2.69, -2.68, 0.01], ["P", 2.69, 2.69, 0.01], ["P", -2.69, 2.69, 0.0], ["P", 2.69, 0.01, 2.69], ["P", -2.69, 0.01, -2.68], ["P", 0.0, 2.69, 2.69]]}}}, "notes": {"on all the methods": ["Charges from +2 to −2 were calculated, in a supercell of 54 atoms whose images lie 11.6 Å apart. There, at one mean-value k-point, away from Γ, VASP relaxed 38 defect structures with PBEsol, and then, with r²SCAN, the best at each charge that the defect held. A relaxation stops, often at its first step in the second functional, once it is predicted to gain under 4 meV more in the first or 8 meV in the second (16 after its first step), and that gain is counted. One that runs out of steps may have up to 50 meV left. The size correction (after Kumagai and Oba) uses a static permittivity of 11.4. Of the structures in PBEsol, 20 began from random distortions, at charges of 0, −1 and −2. Where PBEsol left other forms near the best there, the lowest few were relaxed in r²SCAN too. Last, two in PBEsol began from the best structure of a nearby charge. That stage found no clearly lower state that is counted.", "An electron that might trap itself beside it wasn't sought.", "Only the nearest neighbours are listed, so longer bonds may be left out.", "Every value leaves out spin–orbit coupling, which in r²SCAN narrows the host's gap by 0.03 eV (1%).", "The host was relaxed with its symmetry kept. On a coarser k-mesh that both codes took, VASP's gap with the supercell's PAW files differs from our DFT code's in HSE06 by +0.000 eV (+0.0%), and in DD-RSH-CAM by +0.011 eV (+0.5%).", "DD-RSH-CAM's share of exact exchange comes from the electronic permittivity in r²SCAN, and wasn't made self-consistent. Fitted to the screening in the random-phase approximation on r²SCAN's bands, its inverse range is 1.25 Å⁻¹.", "The search can still miss a lower structure. In 91 settled defects of a random sample, twelve further random starting structures at each charge that they held lowered the least energy at some Fermi level by over 0.1 eV in 11, in r²SCAN's first supercell. The median of those falls was 0.4 eV (17% of the gap), and the largest 1.9 eV. Counting unstable charges too, 27 of 424 states fell by over 0.1 eV. This record's values include no such further random structures.", "To scale any error here, 0.1 eV is 4.4% of this crystal's gap in HSE06. The tests and other runs of ours that the methods' notes cite mostly used earlier builds of the programs."], "on r²SCAN": ["Aligned by the mean electrostatic potential, HSE06's valence-band top lies 0.25 eV below r²SCAN's, and its conduction-band bottom 0.16 eV above r²SCAN's, whose gap is 1.85 eV with the supercell's settings. Unless it is said below, a deep level stays put while those edges move, so its depth changes by that edge's shift.", "With r²SCAN, VASP also relaxed the states that are stable or nearly so in a larger supercell, of 128 atoms whose images lie 15.4 Å apart, and corrected them likewise. That changed their energies by −0.13 eV at 0 and −0.05 eV at −2. The results include those changes, while the structures are the first cell's. Any other charge takes the change of the nearest one that was repeated. Counting from the valence-band top, the first cell alone gave no level in the gap. A still larger cell might move the formation energy by up to as much again, either way.", "The defect is neutral at every Fermi level, with no level in the gap. No negative state was found to be stable in the gap (though the crossing (0/−2) lies only 0.17 eV inside the conduction band).", "At a charge of 0, it has 4 Ga at 2.08 Å, where P had 4 Ga at 2.36 Å.", "These further numbers aren't settled. A state at a charge of −1 isn't counted, since a carrier is too loosely held for this method to be trusted on its energy. If it is counted, then by r²SCAN's own states, at +2, +1, 0, −1 and −2, (0/−1) lies 0.05 eV below the conduction-band bottom. A carrier in a wide orbital is counted from its band edge there, and moves with it from r²SCAN to HSE06. The energy of so spread an electron depends on the cell. At its one k-point, the perfect crystal's lowest empty level lies 0.40 eV above the conduction-band bottom.", "With the Fermi level at the valence-band top, the formation energy is 3.45 eV at a charge of +2 and 4.15 eV at +1. By these runs those charges are never stable, and in a larger cell the defect may not keep them.", "N₂ is taken as no richer than at 1000 K and 1 bar, and all else is at 0 K.", "At a charge of −2, where it isn't stable, the last carriers may be the band's own, which only so small a cell holds near the defect.", "The chemical potentials rest on energies at 0 K in r²SCAN, by our DFT code, of the elements, the host and any competing phases, each relaxed within its symmetry and searched for lower magnetic states in small cells. Those phases were picked from lists of known and predicted crystals by earlier calculations and learned potentials' estimates, so one may have been missed. Unmeasured cells that seem to be only the host with a little of the guest weren't counted.", "The formation energy depends only on the difference between the two chemical potentials, and other pairs may give the same."], "on HSE06": ["Our DFT code then relaxed the perfect cell and five of the defect's structures in HSE06, on the same lattice. The perfect cell's atoms hardly moved. The valence-band top is the perfect cell's highest level, moved by HSE06's step from its k-point to the true top, and the gap of 2.3 eV is HSE06's by our DFT code.", "At each structure's end our DFT code searched for a lower electronic state, with the net spin free. The atoms were held in that search, so it can miss a state that is lower only once they have moved. For the states that count it found none more than 0.03 eV lower.", "With r²SCAN, VASP also relaxed the states that are stable or nearly so in a larger supercell, of 128 atoms whose images lie 15.4 Å apart, and corrected them likewise. That changed their energies by −0.13 eV at 0 and −0.05 eV at −2. HSE06 wasn't run in that cell, and its energies at those charges are given the same changes. Any other charge takes the change of the nearest one that was repeated.", "As the Fermi level rises through the gap, the defect's charge goes from 0 to −1. (0/−1) lies 2.15 eV above the valence-band top and 0.11 eV below the conduction-band bottom. No positive state was found to be stable in the gap.", "Counting from the valence-band top, the study from r²SCAN's energies, in the same gap, has no level in the gap.", "At a charge of 0, it has 4 Ga at 2.08 Å, where P had 4 Ga at 2.36 Å. At a charge of −1, with one unpaired electron and 58% of the atoms' spin on one N, five Ga and two P, it has 4 Ga at 2.05 Å, where P had 4 Ga at 2.36 Å.", "The defect's own relaxation in HSE06 gained 0.01 eV at +2, 0.01 eV at +1, 0.01 eV at 0, 0.01 eV at −1 and 0.01 eV at −2.", "The level (0/−1) lies so near the conduction-band bottom that the charge −1 may not be stable."], "on DD-RSH-CAM": ["Our DFT code then relaxed the perfect cell and five of the defect's structures in DD-RSH-CAM, on the same lattice. The perfect cell's atoms hardly moved. The valence-band top is the perfect cell's highest level, moved by DD-RSH-CAM's step from its k-point to the true top, and the gap of 2.3 eV is DD-RSH-CAM's by our DFT code. DD-RSH-CAM's share of exact exchange falls from 100% at short range to 11% at long range, which is the inverse of the crystal's electronic permittivity, and is half way between at 0.4 Å.", "At each structure's end our DFT code searched for a lower electronic state, with the net spin free. The atoms were held in that search, so it can miss a state that is lower only once they have moved. For the states that count it found none more than 0.03 eV lower.", "With r²SCAN, VASP also relaxed the states that are stable or nearly so in a larger supercell, of 128 atoms whose images lie 15.4 Å apart, and corrected them likewise. That changed their energies by −0.13 eV at 0 and −0.05 eV at −2. DD-RSH-CAM wasn't run in that cell, and its energies at those charges are given the same changes. Any other charge takes the change of the nearest one that was repeated.", "As the Fermi level rises through the gap, the defect's charge goes from 0 to −1. (0/−1) lies 2.16 eV above the valence-band top and 0.16 eV below the conduction-band bottom. No positive state was found to be stable in the gap.", "Counting from the valence-band top, the study from r²SCAN's energies, in HSE06's gap of 2.3 eV, has no level in the gap.", "At a charge of 0, it has 4 Ga at 2.07 Å, where P had 4 Ga at 2.36 Å. At a charge of −1, with one unpaired electron and 58% of the atoms' spin on one N, five Ga and two P, it has 4 Ga at 2.04 Å, where P had 4 Ga at 2.36 Å.", "The defect's own relaxation in DD-RSH-CAM gained 0.02 eV at +2, 0.03 eV at +1, 0.02 eV at 0, 0.02 eV at −1 and 0.02 eV at −2.", "At a charge of −1 the defect can capture a hole from the valence-band top, which frees 2.16 eV. The atoms then move, by 0.9 amu^½ Å in mass-weighted distance, and give 0.10 eV to phonons, so the emission peaks at 2.05 eV. Of that relaxation, 0.03 eV is the correction for the cell's size, mostly for the ions' polarisation beyond it. The motion and its forces are only those within the cell. They relax too little within the cell for the phonons' energy to be told from noise, but by a classical estimate the band is 0.17 eV wide at half its height at 300 K. As it came, that energy is 36 meV, for a Huang–Rhys factor of 2.9, which is only for information. The two states' parabolas cross 10.1 eV up, which is the classical barrier to capture without light. Any error in DD-RSH-CAM's gap passes into these energies. With so little relaxation the barrier can't be told from noise either. This hybrid's light, as it's calculated here, wasn't checked against measurement."]}, "run_times": ["HSE06 single point, with a search for lower states, in our DFT code (54 atoms): 12 s on one H100.", "HSE06 relaxation, with a search for lower states, in our DFT code (54 atoms): 13 s on one H100.", "HSE06 band edges of the host in our DFT code (2 atoms): 9 s on 16 vCPUs (AMD EPYC).", "HSE06 relaxation, with a search for lower states, in our DFT code, 5 runs (54 atoms): 411 to 843 s each on 8 vCPUs (AMD EPYC, Intel Xeon).", "DD-RSH-CAM single point, with a search for lower states, in our DFT code (54 atoms): 18 s on one H200.", "DD-RSH-CAM relaxation, with a search for lower states, in our DFT code (54 atoms): 19 s on one H100.", "DD-RSH-CAM band edges of the host in our DFT code (2 atoms): 13 s on 16 vCPUs (AMD EPYC).", "DD-RSH-CAM relaxation, with a search for lower states, in our DFT code, 5 runs (54 atoms): 383 to 2,102 s each on 8 vCPUs (AMD EPYC, Intel Xeon).", "DD-RSH-CAM single point, with a search for lower states, in our DFT code (54 atoms): 166 s on 8 vCPUs (AMD EPYC).", "HSE06 single point of a reference in our DFT code, 2 runs (2 to 4 atoms): 8 to 54 s each on 8 vCPUs (AMD EPYC, Intel Xeon).", "r²SCAN single point, with a search for lower states, in our DFT code, 2 runs (54 atoms): 44 to 47 s each on 8 vCPUs (AMD EPYC).", "r²SCAN single point of a reference in our DFT code, 2 runs (2 to 4 atoms): 3 to 4 s each on 8 vCPUs (AMD EPYC)."]}